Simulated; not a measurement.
{"formula": "Th2Au3Zn", "space_group": "Imm2", "property": "electric field gradients and quadrupole couplings", "method": {"name": "r²SCAN", "program": "dft", "known_error": "These runs use's own PAW data, which differ from the ground state's."}, "notes": ["The gradients are for atoms at rest. Vzz is the tensor's principal value of largest size. A coupling is the size of eQVzz/h, for the isotope's tabulated quadrupole moment Q (Stone, IAEA, INDC(NDS)-0833, 2021). A site's number counts its element's sites in the structure's order.", "Spin–orbit coupling is left out, which can move the gradients at and beside Th and Au. In our tests it moved some heavy elements' by next to nothing, and Bi's in Bi₂Se₃ by over half.", "We haven't compared a gradient at Th with measurement, so the known error doesn't cover it."], "caution": "Some of these results are doubtful; see the notes after them.", "structure": {"cell": {"a": 4.693, "b": 6.976, "c": 8.178}, "sites": [["Th", "4d", 0, 0.255, 0], ["Au", "2a", 0, 0, 0.317], ["Au", "2a", 0, 0, 0.6627], ["Au", "2b", 0, 0.5, 0.3514], ["Zn", "2b", 0, 0.5, 0.6699]], "relaxed_in": "r²SCAN", "starting_structure": "a guess, made by putting other elements into another crystal's structure, and relaxing or resizing it with learned potentials"}, "values": {"sites": {"Th": {"Vzz_1e21_V_per_m2": 28.6, "asymmetry": 0.05, "isotope": "229Th", "quadrupole_coupling_size_MHz": 2151, "highest_NQR_line_MHz": 645}, "Au1": {"Vzz_1e21_V_per_m2": 42.1, "asymmetry": 0.27, "Vzz_axis": "along b", "isotope": "197Au", "quadrupole_coupling_size_MHz": 557, "highest_NQR_line_MHz": 282}, "Au2": {"Vzz_1e21_V_per_m2": 34.9, "asymmetry": 0.08, "Vzz_axis": "along b", "isotope": "197Au", "quadrupole_coupling_size_MHz": 461, "highest_NQR_line_MHz": 231}, "Au3": {"Vzz_1e21_V_per_m2": 40.2, "asymmetry": 0.26, "Vzz_axis": "along b", "isotope": "197Au", "quadrupole_coupling_size_MHz": 531, "highest_NQR_line_MHz": 269}, "Zn": {"Vzz_1e21_V_per_m2": 10.1, "asymmetry": 0.04, "isotope": "67Zn", "quadrupole_coupling_size_MHz": 29.9, "highest_NQR_line_MHz": 8.95}}}, "ground_state": {"method": "r²SCAN", "program": "dft", "energy_above_hull_meV_per_atom": 0, "magnetic_order": "none"}, "notes_on_the_results": {"notes": ["By Löwdin's projections in the DFT code, Au1's d orbitals hold 9.55 electrons, and dxy + dx²−y² − (dxz + dyz)/2 − dz² is −0.04, with z along the axis of Vzz; Au2's d orbitals hold 9.55 electrons, and dxy + dx²−y² − (dxz + dyz)/2 − dz² is −0.03, with z along the axis of Vzz; Au3's d orbitals hold 9.56 electrons, and dxy + dx²−y² − (dxz + dyz)/2 − dz² is −0.04, with z along the axis of Vzz. These counts move charge from anions to cations, so they compare only between sites with like neighbours, and to about 0.03 electron. A positive imbalance makes Vzz more positive, but uneven p orbitals, which aren't counted, often outweigh it.", "The gradient at Au1, Au2 and Au3 is less sure than the known error says. Those of linear gold(I) were 11 to 38% too small, and those of square-planar gold(III) up to 1.9 mm/s off, most of all where the measured one is near zero.", "At Th and Zn, a coarser mesh of k-points may change the gradient by up to a quarter, or by 0.04 × 10²¹ V/m² where it is small.", "The remaining notes are on the crystal's structure and ground state.", "The crystal's relaxation began in space group Cm with 6 atoms in the primitive cell, and ended within 0.03 Å of the higher symmetry of space group Imm2."]}, "run_times": {"this_property": ["r²SCAN single point with electric field gradients (6 atoms, 3,000 k-points): 41 s on 16 vCPUs (Intel Xeon).", "r²SCAN single point with electric field gradients on a coarser k-mesh as a check (6 atoms, 1,440 k-points): 2.2 min on 4 vCPUs (Intel Xeon).", "r²SCAN single point (6 atoms, 648 k-points): 87 s on 4 vCPUs (Intel Xeon).", "Together these used 25 vCPU-minutes."]}}